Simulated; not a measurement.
{"formula": "Tl2Cu(CO3)2", "space_group": "P2_1/c", "property": "Bader charges", "method": {"name": "r²SCAN+U (U = 3 eV on Cu), with Bader's analysis of the density", "program": "our DFT code", "known_error": "In our tests on over 100 crystals, our DFT code's and VASP's mean charges of an element differed by 0.01 e in the median, and by about 0.3 e at most, in perchlorates, where our DFT code's match a calculation with all the electrons."}, "notes": ["A Bader charge is not an oxidation state: in a salt it's usually smaller, and in an alloy it also counts how the atoms share the space.", "Our own script averages the atoms' charges, and gives any maximum of the density on a bond between two like atoms of a non-metal or metalloid to those atoms.", "The values leave out spin–orbit coupling.", "The remaining notes are on the crystal's structure and ground state.", "In our tests on ten oxides and oxychlorides of divalent Cu, the gap in r²SCAN with a U missed measured ones by 0.4 eV on average, and was from 1.0 too narrow to 0.4 too wide.", "r²SCAN+U can choose the wrong magnetic order, or give one to a crystal that really has none.", "Where Cu is beyond divalent, the gap and the moments can be false: r²SCAN with a U gave both to LaCuO₃, whose films are paramagnetic metals (Wang et al., arXiv:2504.07369, 2025)."], "values": {"mean_charges_e": {"Tl": 0.81, "Cu": 1.22, "C": 2.34, "O": -1.26}, "mean_basin_volumes_Å3": {"Tl": 29.7, "Cu": 9.2, "C": 3.3, "O": 13.9}}, "structure": {"cell": {"a": 7.557, "b": 9.831, "c": 9.152, "beta": 111.19}, "sites": [["Tl", "4e", 0.1177, 0.2051, 0.0157], ["Tl", "4e", 0.2649, 0.6092, 0.353], ["Cu", "4e", 0.4607, 0.1084, 0.4213], ["C", "4e", 0.1387, 0.5488, 0.9075], ["C", "4e", 0.4784, 0.1177, 0.7491], ["O", "4e", 0.033, 0.0864, 0.65], ["O", "4e", 0.1891, 0.0664, 0.3635], ["O", "4e", 0.2622, 0.6262, 0.0086], ["O", "4e", 0.4382, 0.1727, 0.8584], ["O", "4e", 0.4592, 0.1861, 0.6231], ["O", "4e", 0.4627, 0.0072, 0.2357]], "relaxed_in": "r²SCAN+U (U = 3 eV on Cu)", "starting_structure": "a measured one from the Crystallography Open Database"}, "ground_state": {"method": "r²SCAN+U", "program": "our DFT code", "energy_above_hull_meV_per_atom": 0, "magnetic_order": "antiferromagnetic"}, "run_times": {"this_property": ["Our DFT code, r²SCAN+U single point with Bader charges (44 atoms, 72 k-points, spin-polarised): 2.6 min on 16 vCPUs (AMD EPYC)."]}}